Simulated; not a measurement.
{"formula": "TiNbO4", "space_group": "C2/m", "property": "electronic permittivity and Born charges", "method": {"name": "HSE06 perturbation theory, with the ions held, on the structure from r²SCAN+U (U = 1.4 eV on Ti), in its magnetic order and averaged over that order's domains", "program": "dft", "known_error": "In our tests of HSE06 on 15 magnetic insulators, beside four in which it gave no value or didn't finish, the electronic permittivity was typically 6% from the measured one, and no crystal's mean error was much over 10%, except in two compounds of Eu, whose values were 20 and 51% too high."}, "notes": ["The indices and the reflectance, at normal incidence, hold well below the gap and above the vibrations, and the polarisability is by Clausius and Mossotti's relation. A single permittivity is a mean over directions, and the single index and the reflectance follow from the mean electronic permittivity. The principal indices are listed lowest first, and the birefringence is their spread.", "Tensors have x along a and y in the plane of a and b, and a Born tensor is that of the atom at its site's listed position, with a row for each direction of the field. An element's sites are numbered in the structure's order.", "The structure's stability wasn't tested in HSE06.", "The remaining notes are on the crystal's structure and ground state.", "r²SCAN+U can choose the wrong magnetic order, or give one to a crystal that really has none.", "A U can give moments to a compound with one d electron that really has none, as it does the metal SrVO₃, and VO₂, whose ions really pair."], "caution": "Some of these results are doubtful; see the notes after them.", "values": {"electronic_permittivity": 5.19, "refractive_index": 2.28, "principal_refractive_indices": [2.16, 2.28, 2.39], "birefringence": 0.23, "reflectance_below_the_gap": 0.152, "electronic_polarisability_Å3_per_formula_unit": 11.0, "electronic_permittivity_tensor": [[5.52, 0, -0.25], [0, 4.66, 0], [-0.25, 0, 5.39]], "born_charges_e": [{"site": "Ti", "mean": 4.04, "tensor": [[4.16, 0, -0.45], [0, 3.23, 0], [-0.57, 0, 4.72]]}, {"site": "Nb", "mean": 6.44, "tensor": [[6.1, 0, 0.55], [0, 7.05, 0], [0.15, 0, 6.16]]}, {"site": "O1", "mean": -2.69, "tensor": [[-4.33, 0, -0.4], [0, -1.02, 0], [-0.23, 0, -2.71]]}, {"site": "O2", "mean": -2.2, "tensor": [[-0.89, 0, -0.01], [0, -1.01, 0], [0.04, 0, -4.71]]}, {"site": "O3", "mean": -2.74, "tensor": [[-2.67, 0, 0.26], [0, -3.18, 0], [0.53, 0, -2.37]]}, {"site": "O4", "mean": -2.84, "tensor": [[-2.37, 0, 0.04], [0, -5.07, 0], [0.08, 0, -1.09]]}]}, "structure": {"cell": {"a": 12.516, "b": 3.92, "c": 6.696, "beta": 106.3}, "sites": [["Ti", "4i", 0.202, 0, 0.3055], ["Nb", "4i", 0.1031, 0, 0.7236], ["O", "4i", 0.0536, 0, 0.362], ["O", "4i", 0.1375, 0, 0.0056], ["O", "4i", 0.2524, 0, 0.6403], ["O", "4i", 0.3688, 0, 0.3023]], "relaxed_in": "r²SCAN+U (U = 1.4 eV on Ti)", "starting_structure": "a calculated one from the Alexandria database"}, "ground_state": {"method": "r²SCAN+U", "program": "dft", "energy_above_hull_meV_per_atom": 0, "magnetic_order": "antiferromagnetic"}, "notes_on_the_results": {"notes": ["Where the gap without exact exchange is narrow or closed, as it is here, HSE06's electronic permittivity can be far off."]}, "run_times": {"this_property": ["HSE06 single point (24 atoms, 36 k-points, spin-polarised): 8.0 min on 16 vCPUs (AMD EPYC).", "HSE06 DFPT permittivity and Born charges with their ground state (24 atoms, 36 k-points, further k-points of its own for the field's response, spin-polarised): 16 min on 32 vCPUs (Intel Xeon).", "Together these used 11 vCPU-hours."]}}